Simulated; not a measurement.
{"formula": "ZnSe", "space_group": "F-43m", "property": "point defect", "of": {"defect": "interstitial Zn"}, "method": {"name": "DD-RSH-CAM supercell at one k-point, with the atoms relaxed from where r²SCAN left them after a search in PBEsol, and corrected for its size, with r²SCAN's changes of energy in a larger supercell of 128 atoms", "program": "VASP 6.6.1, with our DFT code for the band gap and the permittivities, and pydefect 0.10.1 for the correction", "known_error": "This sort of defect wasn't checked systematically, but donors' levels deeper than 0.1 eV were 0.4 eV from measured ones on average, and anion vacancies' 0.2 eV; those tests had no larger supercell and no relaxation in the hybrid."}, "notes": ["Charges from +2 to 0 were calculated, in a supercell of 54 atoms whose images lie 12.0 Å apart. There, at one mean-value k-point, away from Γ, VASP relaxed nine defect structures with PBEsol, and then, with r²SCAN, the best at each charge that the defect held. A relaxation stops, often at its first step in the second functional, once it is predicted to gain under 4 meV more in the first or 8 meV in the second, and that gain is counted. One that runs out of steps may have up to 50 meV left. The size correction (after Kumagai and Oba) uses a static permittivity of 9.5.", "Each charge's spin was chosen in PBEsol, at a k-point that splits degenerate levels, so a higher one may be the true one. Only the nearest neighbours are listed, so longer bonds may be left out.", "The remaining notes are on the crystal's structure and ground state.", "The gap in r²SCAN is typically 20 to 30% too narrow, by our tests."], "caution": "Some of these results are doubtful; see the notes after them.", "structure": {"cell": {"a": 5.666}, "sites": [["Zn", "4a", 0, 0, 0], ["Se", "4c", 0.25, 0.25, 0.25]], "relaxed_in": "r²SCAN", "starting_structure": "a measured one from the Crystallography Open Database"}, "values": {"host_band_gap_eV": 3.06, "stable_charges": [2, 0], "further_charges_may_be_stable": true, "transition_levels": [{"charges": "+2/0", "above_valence_band_eV": 2.62, "below_conduction_band_eV": 0.44}]}, "ground_state": {"method": "r²SCAN", "program": "our DFT code", "energy_above_hull_meV_per_atom": 0, "magnetic_order": "none"}, "notes_on_the_results": {"notes": ["VASP then relaxed the perfect cell and three of the defect's structures in DD-RSH-CAM, on the same lattice. The perfect cell's atoms hardly moved. The valence-band top is the perfect cell's highest level, moved by r²SCAN's step from its k-point to the true top, and the gap of 3.1 eV is DD-RSH-CAM's by our DFT code. DD-RSH-CAM's share of exact exchange falls from 100% at short range to 16% at long range, which is the inverse of the crystal's electronic permittivity, and is half way between at 0.4 Å.", "With r²SCAN, VASP also relaxed the states that are stable or nearly so in a larger supercell, of 128 atoms whose images lie 16.0 Å apart, and corrected them likewise. That changed their energies by −0.06 eV at +2, −0.01 eV at +1 and −0.04 eV at 0. DD-RSH-CAM wasn't run in that cell, and its energies at those charges are given the same changes.", "As the Fermi level rises through the gap, the defect's charge goes from +2 to 0. (+2/0) lies 2.62 eV above the valence-band top and 0.44 eV below the conduction-band bottom. It takes more than one electron at once, but there the charge +1 lies 0.04 eV higher, so near that a negative U isn't shown. No negative state was found to be stable in the gap.", "Counting from the valence-band top, the study from r²SCAN's energies, in HSE06's gap of 2.4 eV, has (+2/0) at 1.92 eV. That puts (+2/0) 0.50 eV below HSE06's conduction-band bottom.", "At a charge of +2, it has 4 Se at 2.44 Å and 1 Zn at 2.97 Å. At a charge of 0, it has 4 Zn at 2.53 to 2.57 Å and 6 Se at 2.82 to 3.04 Å.", "The defect's own relaxation in DD-RSH-CAM gained 0.02 eV at +2, 0.04 eV at +1 and 0.02 eV at 0.", "The following capture's numbers are only for information, and aren't settled, since one of its two states isn't counted as stable. At a charge of 0 the defect can capture a hole from the valence-band top, which frees 2.58 eV. The atoms then move, by 2.7 amu^½ Å in mass-weighted distance, and give 0.34 eV to phonons, so the emission peaks at 2.24 eV. Of that relaxation, 0.09 eV is the correction for the cell's size, mostly for the ions' polarisation beyond it. The motion and its forces are only those within the cell. By the forces that set off that motion, the phonons' mean energy is 24 meV, and so the Huang–Rhys factor is 14. That makes the band 0.22 eV wide at half its height in the cold, and 0.32 eV at 300 K. The two states' parabolas cross 3.7 eV up, which is the classical barrier to capture without light. Any error in DD-RSH-CAM's gap passes into these energies. This capture is at the level (+1/0), 2.58 eV above the valence-band top and 0.48 eV below the conduction-band bottom. That isn't among the levels above, since the state at a charge of +1 misses being stable by 0.04 eV where it comes nearest. In that state, with one unpaired electron and 48% of the atoms' spin on one Zn, it has 4 Zn at 2.63 Å and 6 Se at 2.76 to 2.93 Å.", "No run was made at a negative charge, since the search stops where PBEsol shows no level of the defect's own for more electrons, so such a state isn't ruled out."]}, "run_times": {"this_property": ["Our DFT code, r²SCAN DFPT permittivity and Born charges with their ground state (2 atoms, 7×7×7 k-mesh, 10×10×10 k-mesh for the density and further k-points of its own for the field's response): 10 s on 4 vCPUs (Intel Xeon).", "Our DFT code, RPA@r²SCAN dielectric matrix at one q-point with its ground state (2 atoms, 2×2×2 k-mesh, 408 empty bands, 150 eV screening cutoff): 2 s on 4 vCPUs (AMD EPYC).", "Our DFT code, DD-RSH-CAM single point (2 atoms, 6×6×6 k-mesh): 6 s on 16 vCPUs (AMD EPYC).", "Our DFT code, r²SCAN single point (2 atoms, 6×6×6 k-mesh): 4 s on 4 vCPUs (Intel Xeon).", "Our DFT code, HSE06 single point (2 atoms, 6×6×6 k-mesh): 4 s on 16 vCPUs (Intel Xeon).", "Our DFT code, r²SCAN single point with band energies (2 atoms, 7×7×7 k-mesh, bands at 4 k-points): 4 s on 4 vCPUs (Intel Xeon).", "Our DFT code, r²SCAN DFPT Γ-point phonons, permittivity and Born charges with their ground state (2 atoms, 7×7×7 k-mesh, 10×10×10 k-mesh for the density and further k-points of its own for the field's response): 21 s on 4 vCPUs (Intel Xeon).", "pydefect, finite-size charge corrections, 14 runs: 2 to 4 s each on 4 vCPUs, summing to 34 s.", "Its runs, timed or not, include those on the perfect crystal, and the semilocal search for the defect's structures."]}}